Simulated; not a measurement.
{"formula": "Bi2Se2S", "space_group": "R3m", "property": "point defect", "of": {"defect": "Sn on Bi's site", "site": ["Bi", "3a", 0, 0, 0.1981]}, "method": {"name": "r²SCAN+rVV10 supercell at one k-point, searched from several starting structures in PBEsol, corrected for its size, and set against HSE06's band edges", "program": "VASP 6.6.1, with our DFT code for the band edges and the permittivity, and pydefect 0.10.1 for the correction"}, "notes": ["Only the nearest neighbours are listed, so longer bonds may be left out.", "The remaining notes are on the crystal's structure and ground state.", "The ground state's two gaps alone don't show whether spin–orbit coupling has inverted the bands.", "Without spin–orbit coupling, the gap in r²SCAN+rVV10 of a compound of Pb, Bi or Po can be far wider than the real one, as it is in PbTe and Bi₂Te₃.", "With spin–orbit coupling a gap in r²SCAN+rVV10 is usually too narrow, unless the bands are inverted, so it needn't be nearer the real one than the gap without."], "caution": "Some of these results are doubtful; see the notes after them.", "structure": {"cell": {"a": 4.104, "c": 28.899}, "sites": [["Bi", "3a", 0, 0, 0], ["Bi", "3a", 0, 0, 0.1981], ["Se", "3a", 0, 0, 0.3876], ["Se", "3a", 0, 0, 0.5985], ["S", "3a", 0, 0, 0.8168]], "relaxed_in": "r²SCAN+rVV10", "starting_structure": "a calculated one from the Open Quantum Materials Database"}, "values": {"host_band_gap_eV": 1.11, "stable_charges": [1, -1], "further_charges_may_be_stable": true, "transition_levels": [{"charges": "+1/-1", "above_valence_band_eV": 0.76, "below_conduction_band_eV": 0.35}], "formation_energy_with_fermi_level_at_valence_band_top_eV": {"+1": -0.38, "0": 0.47, "-1": 1.15}, "formation_energy_with_fermi_level_in_mid_gap_eV": 0.18, "growth_for_these_energies": {"favours_the_defect": "most", "chemical_potentials_from_elements_at_0_K_eV": {"Sn": -0.52, "Bi": -0.35}, "in_equilibrium_with": ["the phases into which the crystal would decompose, in its place", "solid Bi₂S₃ from the Materials Project", "solid Sn₂S₃ from the Materials Project"]}, "capture_of_a_carrier": {"charge_before": -1, "captures": "hole", "zero_phonon_line_eV": 0.68, "relaxation_energy_eV": 0.32, "mean_phonon_energy_meV": 20, "huang_rhys_factor": 16.2, "classical_barrier_to_nonradiative_capture_eV": 0.1, "emission_peak_if_radiative_eV": 0.36, "emission_width_at_300_K_eV": 0.31}}, "ground_state": {"method": "r²SCAN+rVV10", "program": "our DFT code", "energy_above_hull_meV_per_atom": 23, "magnetic_order": "none"}, "notes_on_the_results": {"notes": ["Charges from +1 to −1 were calculated, in a supercell of 50 atoms whose images lie 10.9 Å apart. There, at one mean-value k-point, away from Γ, VASP relaxed ten defect structures with PBEsol, and then, with r²SCAN+rVV10, the best at each charge that the defect held. A relaxation stops, often at its first step in the second functional, once it is predicted to gain under 4 meV more in the first or 8 meV in the second, and that gain is counted. One that runs out of steps may have up to 50 meV left. The size correction (after Kumagai and Oba) uses a static permittivity of 13 to 83 by axis. Of two sites it is on the one that is lowest at a charge of −1, by 0.01 eV in PBEsol. Its other charges were started only there, and on another site its levels may differ.", "Aligned by the mean electrostatic potential, HSE06's valence-band top lies 0.19 eV below r²SCAN+rVV10's, and its conduction-band bottom 0.06 eV above r²SCAN+rVV10's, whose gap is 0.87 eV with the supercell's settings. These values leave out spin–orbit coupling, which narrows the ground state's gap by 0.65 eV. Unless it is said below, a deep level stays put while those edges move, so its depth changes by that edge's shift.", "The level (+1/−1) takes more than one electron at once, but there the charge 0 lies 0.09 eV higher, so near that a negative U isn't shown.", "At a charge of −1, it has 3 S at 2.78 Å and 3 Se at 3.11 Å, where Bi had 3 S at 2.75 Å and 3 Se at 3.06 Å. At a charge of +1, it has 3 S at 2.54 Å and 3 Se at 2.83 to 2.87 Å, where Bi had 3 S at 2.75 Å and 3 Se at 3.06 Å.", "These energies put the crystal 21 meV per atom above its competing phases of other formulas, which is within the functional's error, so it is taken as level with them, which narrows the chemical potentials' range or fixes them.", "At a charge of −1 the defect can capture a hole from the valence-band top, which frees 0.68 eV. The atoms then move, by 2.8 amu^½ Å in mass-weighted distance, and give 0.32 eV to phonons, so the emission peaks at 0.36 eV. Of that relaxation, 0.08 eV is the correction for the cell's size, mostly for the ions' polarisation beyond it. The motion and its forces are only those within the cell. By the forces that set off that motion, the phonons' mean energy is 20 meV, and so the Huang–Rhys factor is 16. That makes the band 0.19 eV wide at half its height in the cold, and 0.31 eV at 300 K. The two states' parabolas cross 0.10 eV up, which is the classical barrier to capture without light. Any error in HSE06's gap passes into these energies. This capture is at the level (0/−1), 0.68 eV above the valence-band top and 0.43 eV below the conduction-band bottom. That isn't among the levels above, since the state at a charge of 0 misses being stable by 0.09 eV where it comes nearest. In that state, with one unpaired electron, it has 3 S at 2.63 Å and 3 Se at 3.02 Å, where Bi had 3 S at 2.75 Å and 3 Se at 3.06 Å. Stiff modes rule the phonons' mean energy, so the Huang–Rhys factor is a lower bound. In our tests in GaN, this method's emission peaks were 0.15 to 0.9 eV too low.", "With the Fermi level less than 0.38 eV above the valence-band top its energy is below zero, so it would form until it had pushed the Fermi level back.", "The remaining notes are on the crystal's structure and ground state.", "The crystal lies 23 meV per atom above another structure of this formula, one built by analogy with a form of Bi₂Te₂S, in space group R-3m."], "on_the_method": {"known_error": "Twenty donors' levels were 0.15 eV from measured ones on average, but the seven deeper than 0.1 eV were 0.4 off and the worst 1.4; formation energies were 0.5 eV off for Schottky and Frenkel pairs, nearly all in halides, and a like calculation of neutral oxygen vacancies was 0.8 eV off."}}, "run_times": {"this_property": ["Our DFT code, r²SCAN single point, 2 runs (5 atoms): 7 s (100 k-points) and 9 s (338 k-points) on 4 vCPUs (AMD EPYC).", "Our DFT code, r²SCAN single point with band energies, 2 runs (5 atoms, 200 k-points): 10 s (bands at 7 k-points) and 19 s (bands at 104 k-points) on 4 vCPUs (AMD EPYC).", "Our DFT code, HSE06 single point with band energies (5 atoms, 121 k-points, bands at 5 k-points): 90 s on 16 vCPUs (AMD EPYC).", "Our DFT code, r²SCAN single point with band energies (5 atoms, 144 k-points, bands at 4 k-points): 7 s on 4 vCPUs (AMD EPYC).", "Our DFT code, r²SCAN DFPT Γ-point phonons, permittivity and Born charges with their ground state (5 atoms, 200 k-points, 675-point k-mesh for the density and further k-points of its own for the field's response): 69 s on 16 vCPUs (AMD EPYC).", "pydefect, finite-size charge corrections, 10 runs: 2 to 3 s each on 4 vCPUs, summing to 24 s.", "Its runs, timed or not, include those on the perfect crystal, and any on an element, but not those behind its hull of competing phases."]}}